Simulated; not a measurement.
{"series": "A molecule parts over two of the surface's atoms (the etchant: HF; the proton's relay: none; the surface: bare In₀.₅Ga₀.₅As(110); the atoms to which its halves are drawn: In and As; the earlier steps' gas: HF)", "what_changes": "the number of earlier steps on that atom", "about": "These values are gathered from the members' own records, and the series may have further members that aren't given here. A pair of members is compared in the methods that have both. The methods disagree on it if two put it in opposite orders, each by more than any stated margin, and it's otherwise too close to tell if one is within that margin. Signs are counted likewise. A percentage is null where the mean size is within the margin. Agreement between methods doesn't show that they're right.", "quantities": [{"quantity": "the adsorption energy, in eV", "methods_and_checks": ["Plane-wave PAW DFT on slabs in VASP 6.6.1, with no zero-point terms. A learned potential proposed the structures, r²SCAN+rVV10 converged them, and any other method is a single point on those. This sort of step hasn't been checked against measurements. Where 17 saddles from the same search were set against experiments, mostly for small molecules on silicon and metals, r²SCAN+rVV10's energy from the gas was off by 0.38 eV on average (70% of their mean size), and too low in 16. These checks, and any counts of repeated searches, are from calculations in our DFT code, another code. The quickest 26 of 28 steps that were searched afresh in both codes had the same sort of outcome, though in one a search found only a part of the path. Their r²SCAN+rVV10 barriers and other energies differed by a mean 0.018 eV (under 2%), and by at most 0.05 eV but for two reaction energies (0.13 and 0.28 eV), whose searches probably found different products. The other 2 weren't compared. RPBE has no dispersion term, so can put a state that dispersion binds, as it does a large adsorbed molecule, far too high. The methods' agreement is therefore also counted without it."], "members": [{"member": "0", "note": "Its own record lists a doubt.", "r²SCAN+rVV10": -0.63, "HSE06-D3(BJ)": -0.55, "rev-vdW-DF2": -0.52, "RPBE": -0.26}, {"member": "1", "note": "Its own record lists a doubt. Its path starts after some of the surface's atoms have changed their bonds, whose barrier wasn't calculated.", "r²SCAN+rVV10": -1.26, "HSE06-D3(BJ)": -1.13, "rev-vdW-DF2": -1.11, "RPBE": -0.71}], "agreement": {"margin": 0.03, "all methods but RPBE": {"on_each_member's_sign": {"agree": 2, "disagree": 0}, "on_each_pair's_order": {"agree": 1, "disagree": 0}}, "all methods": {"on_each_member's_sign": {"agree": 2, "disagree": 0}, "on_each_pair's_order": {"agree": 1, "disagree": 0}}, "HSE06-D3(BJ) against r²SCAN+rVV10": {"on_each_member's_sign": {"agree": 2, "disagree": 0}, "on_each_pair's_order": {"agree": 1, "disagree": 0}, "mean_difference": 0.105, "mean_absolute_difference_as_percent_of_the_mean_size": 11.1, "mean_absolute_difference_in_changes_between_members_as_percent_of_their_mean_size": 7.9}, "rev-vdW-DF2 against r²SCAN+rVV10": {"on_each_member's_sign": {"agree": 2, "disagree": 0}, "on_each_pair's_order": {"agree": 1, "disagree": 0}, "mean_difference": 0.13, "mean_absolute_difference_as_percent_of_the_mean_size": 13.8, "mean_absolute_difference_in_changes_between_members_as_percent_of_their_mean_size": 6.3}, "RPBE against r²SCAN+rVV10": {"on_each_member's_sign": {"agree": 2, "disagree": 0}, "on_each_pair's_order": {"agree": 1, "disagree": 0}, "mean_difference": 0.46, "mean_absolute_difference_as_percent_of_the_mean_size": 48.7, "mean_absolute_difference_in_changes_between_members_as_percent_of_their_mean_size": 28.6}}}]}